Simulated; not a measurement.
{"formula": "Ba8As4Br3Cl", "space_group": "R-3m", "property": "effective masses", "method": {"name": "r²SCAN+rVV10 without spin–orbit coupling or phonons, as the bare bands' conductivity masses, averaged over each edge's carriers at 300 K", "program": "The DFT code and BoltzTraP2 26.3.1", "known_error": "We have no test on bands as narrow as its holes', whose masses depend strongly on the functional, and whose real carriers often hop as small polarons, while in our tests the electrons' masses of 12 semiconductors were 8% off HSE06's."}, "notes": ["A carrier's mass is the harmonic mean over directions.", "The distance to the next band is the least at one k-point, among the states within 0.1 eV of the edge.", "Spin–orbit coupling splits a degenerate valence top, and can make the holes' density-of-states mass lighter.", "The calculated cell is nearly 4 copies of a smaller one. That folds the bands, so the next band can be the same one, brought from another wavevector.", "The remaining notes are on the crystal's structure and ground state.", "The gap in r²SCAN+rVV10 is typically 20 to 30% too narrow, by our tests."], "values": {"electron_mass_mₑ": 0.47, "electron_masses_by_direction_mₑ": {"in the ab plane": 0.48, "along c": 0.45}, "electron_density_of_states_mass_mₑ": 1.0, "effective_density_of_conduction_states_at_300_K_per_cm3": 2.6e+19, "distance_to_the_next_conduction_band_eV": 0.0, "hole_mass_mₑ": 4.1, "hole_masses_by_direction_mₑ": {"in the ab plane": 3.2, "along c": 11}, "hole_density_of_states_mass_mₑ": 8.7, "effective_density_of_valence_states_at_300_K_per_cm3": 6.4e+20, "distance_to_the_next_valence_band_eV": 0.0}, "structure": {"cell": {"a": 9.505, "c": 23.044}, "sites": [["Ba", "6c", 0, 0, 0.2595], ["Ba", "18h", 0.1655, 0.8345, 0.5922], ["As", "3a", 0, 0, 0], ["As", "9e", 0.5, 0, 0], ["Br", "9d", 0.5, 0, 0.5], ["Cl", "3b", 0, 0, 0.5]], "relaxed_in": "r²SCAN+rVV10", "starting_structure": "a calculated one from the Alexandria database"}, "ground_state": {"method": "r²SCAN+rVV10", "program": "dft", "energy_above_hull_meV_per_atom": 2, "magnetic_order": "none"}, "notes_on_the_results": {"notes": ["Three bands meet at the conduction bottom, to within 5 meV.", "Two bands meet at the valence top, to within 5 meV."]}, "run_times": {"this_property": ["r²SCAN+rVV10 single point with band energies, 6 runs (16 atoms, 16 k-points): from 8 s (bands at 16 k-points) to 54 s (bands at 320 k-points) on 16 vCPUs (AMD EPYC), summing to 3.2 min.", "BoltzTraP2, band interpolation and Boltzmann transport (16 atoms, 11 bands, 389 irreducible k-points): 11 s on 4 vCPUs (AMD EPYC).", "Together these used 52 vCPU-minutes."]}}